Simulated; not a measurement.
{"reaction": "[Cr(C₄H₄O₆)(H₂O)₄]⁺ ⇌ [Cr(C₄H₃O₆)(H₂O)₃] + H₂O + H⁺", "what": "Loss of a proton from Cr(III) with 1 × L-tartrate, at a net charge of +1", "ligand": {"name": "L-tartrate", "as_a_neutral_molecule": "C₄H₆O₆", "SMILES_without_its_movable_protons,_and_with_its_donors_numbered": "[O-:2]C(=[O:3])[C@H]([O-:1])[C@@H]([O-:6])C([O-:4])=[O:5]"}, "about": "An equilibrium in water at 25 °C and infinite dilution, of the sort that decides what wet etches, cleans and polishes dissolve and keep in solution. A complex here has one central atom, and is given in its lowest form found, with whatever number of bound waters that has. Ions and ligands are crossed to fill series, so many of these species would really precipitate, polymerise or react further, or form too slowly to be seen, and none of that is considered.", "series": ["Loss of a proton from M(III) with 1 × L-tartrate, at a net charge of +1", "Loss of a proton from Cr(III) with 1 × L, at a net charge of +1", "Loss of a proton from Cr(III) with n × L-tartrate, at a net charge of +3 − 2n", "Loss of a proton from Cr(III) with 1 × L-tartrate, at a net charge of q"], "method": {"solvent": "There are two models of the water, both inside a continuum. The fuller one gives each solute 12 explicit outer waters, beyond any that are bound to its centre. The other has no outer waters. The continuum has no hydrogen bonds, and hydrates small or highly charged ions too weakly, so without outer waters a reaction that neutralises charge is often too favourable by many powers of ten.", "structures": "The learned potential OrbMol-v2, with a cheap continuum and corrections from DFT, searched the number of bound waters, the donors, the protons' places, the shape and the conformation. The lowest forms were then relaxed in B3LYP-D4 by PySCF, in C-PCM water with SMD's radii, with def2-SVP on H to F, def2-TZVP on heavier atoms (less the main groups' f functions), and diffuse functions on N, chalcogens and halogens. They were ranked by their free energy in ωB97M-V, the main method, less 8 kJ/mol for each bound water, which is our estimate of its gain from outer waters. The lowest was given outer waters, as were any close second and any likely form with one or two more bound waters, which may last only among outer ones. The lowest of those was then taken, by that method and the potential's vibrations, or by DFT's own where those were in doubt. It's used in every method. The model with no outer waters uses the form from which that cluster was begun, which needn't be its own lowest. Except under its clusters, a species is described below as it is with no outer waters.", "outer_waters": "The learned potential searched about 250 arrangements of the outer waters on that form, and B3LYP-D4 relaxed the whole of the likeliest cluster in which the solute keeps its protons and ligands. Its vibrations are from one-sided differences of DFT's forces, less the potential's estimate of their anharmonic error. A solute X has the chemical potential of X(H₂O)₁₂, less that of (H₂O)₁₂ at a twelfth of the liquid's concentration. One minimum so stands for the liquid's many arrangements. Bound waters may come off as it relaxes, which leaves more than 12 outer ones, and those further ones are subtracted at water's own chemical potential. The solute's conformation isn't searched again among the waters, so it may keep an inner hydrogen bond that they would really open. A free ligand, or an ion with only water's ligands, usually has the mean of two or three independent searches. Any CCSD(T) value with outer waters is ωB97M-V's, plus what CCSD(T) changes in the reaction without them, in which each proton is for this counted as H₃O⁺ less H₂O. There is none if a species has another form among the waters.", "free_energies": "All methods share the terms for nuclear motion: a rigid rotor with B3LYP-D4's unscaled harmonic vibrations, from differences of its forces, with Grimme's free-rotor entropy for modes under about 100 cm⁻¹. Small imaginary wavenumbers, which waters' nearly free turns often give, count as real. The terms include the spin's multiplicity and the symmetry number, which for a complex and its clusters is that of its donors on the nearest ideal polyhedron, halved if it's chiral and its ligand isn't. A linear complex has the whole molecule's, if that is larger. Other forms, conformers and orbital degeneracy aren't counted. Solutes are at 1 mol/L, and water is the pure liquid.", "energies": "Final energies are single points by PySCF, in the def2-TZVPD basis with density fitting, in SMD's continuum of water at 25 °C, with SMD18's radii for Br and I and at least 2 Å for each metal. Elements past Kr have def2's scalar-relativistic core potentials, and there is no other relativity, no spin–orbit coupling and no counterpoise correction. The second continuum is C-PCM, with 1.2 times the van der Waals radii (1.32 Å for H, and at least 2.4 Å for metals) and no surface tensions. The values in a vacuum are on the same structures. There most ions with two or more negative charges don't bind their last electrons, which only the basis holds in. Open shells are unrestricted. Several fillings of the centre's open shell were tried where its levels lie close.", "water": "With outer waters, a water molecule's chemical potential is the step from (H₂O)₁₂ to (H₂O)₁₃, by the means of about 16 searches of each. Without them, it's that of one molecule in the continuum, at 55.34 mol/L.", "protons": "With outer waters, the proton's chemical potential is calculated, as the step from (H₂O)₁₂ to H⁺(H₂O)₁₂. Without them it isn't calculated: its hydration free energy is −1112.5 kJ/mol, which Tissandier and colleagues derived from measurements (as given by Kelly, Cramer and Truhlar, J. Phys. Chem. B 111, 408).", "properties": "Charges, spins and Wiberg's bond orders are of ωB97M-V's orbitals in SMD, in intrinsic atomic orbitals that are built on the free atoms' Hartree–Fock orbitals. The frontier levels are that calculation's too, where the lowest empty one is often a diffuse state, and the dipole is about the centre of mass.", "tests": "Of 464 species that were searched again with twice the starts, 13 came out over 14 kJ/mol lower with outer waters, which is 2.5 powers of ten in a constant, and 13 as much higher. The largest fall was 25 kJ/mol. Of 925 searches of outer waters on ions that had several, 1 ended over 25 kJ/mol above their middle one, or the lower of two. Such a stray is left out, but wouldn't be noticed in a complex with a ligand, which nearly always has only one. In 189 reactions with no outer waters, ωB97M-V/def2-QZVPPD was 2.9 kJ/mol from the main method on average (4.2% of their free energies' mean size). In 189 reactions with no outer waters, ωB97M-V by Psi4 was 0.9 kJ/mol from the main method on average (1.3% of their free energies' mean size).", "runs": "The runs below include those on rival forms, whose warnings needn't apply to the forms that are used."}, "results": [{"model": "with 12 outer waters", "equation": "[Cr(C₄H₄O₆)(H₂O)₄]⁺ ⇌ [Cr(C₄H₃O₆)(H₂O)₃] + H₂O + H⁺", "known_error": "Against 183 pKa values of complexes and oxoacids that were measured, or follow from measured constants, ωB97M-V's values with 12 outer waters were 1.6 powers of ten off on average (26% of their mean size), with a mean error of −0.3. The other methods' average misses were: PBE0-D3(BJ) 2.2, r²SCAN-D4 2.6, CCSD(T) 2.1 (on 81). Between like-charged cases that differ only in the ion or the ligand, the 1548 changes were off by 55% of their measured mean size, and 90% of the 1221 of a power of ten or more had the right sign. Within one oxidation state, the 563 changes were off by 80% of their measured mean size, and 85% of the 362 of a power of ten or more had the right sign. The check of ωB97M-V, whose marks were 2 powers of ten, 50% and 85%, was missed. For the 50 with this case's charges, the mean error was −0.1, with a standard deviation of 2.5. For the 7 with this ion, the mean error was −0.6, with a standard deviation of 1.5. For the 9 with this ligand, the mean error was −1.7, with a standard deviation of 3.1.", "scatter": "Independent searches of one solute's outer waters scatter by about 6 kJ/mol, which here is a standard deviation of about 1.4 in the value.", "pKa": {"ωB97M-V": 1.8, "PBE0-D3(BJ)": 1.3, "r²SCAN-D4": 1.0}, "agreement": "The 3 methods agree in sign, and span 0.8, or 44% of ωB97M-V's value. They share the structures and the model of the water, whose errors aren't in that spread."}, {"model": "with no outer waters", "equation": "[Cr(C₄H₄O₆)(H₂O)₄]⁺ ⇌ [Cr(C₄H₃O₆)(H₂O)₃] + H₂O + H⁺", "known_error": "Against 184 pKa values of complexes and oxoacids that were measured, or follow from measured constants, ωB97M-V's values with no outer waters were 3.7 powers of ten off on average (61% of their mean size), with a mean error of −1.6. The other methods' average misses were: PBE0-D3(BJ) 3.7, r²SCAN-D4 3.6, LC-ωPBE-D3(BJ) 3.8, CCSD(T) 4.3 (on 98). Between like-charged cases that differ only in the ion or the ligand, the 1583 changes were off by 91% of their measured mean size, and 87% of the 1256 of a power of ten or more had the right sign. Within one oxidation state, the 564 changes were off by 118% of their measured mean size, and 85% of the 363 of a power of ten or more had the right sign. The check of ωB97M-V, whose marks were 2 powers of ten, 50% and 85%, was missed. For the 50 with this case's charges, the mean error was −2.6, with a standard deviation of 3.1. For the 7 with this ion, the mean error was −4.5, with a standard deviation of 3.0. For the 9 with this ligand, the mean error was −3.4, with a standard deviation of 1.5.", "pKa": {"ωB97M-V": -3.9, "PBE0-D3(BJ)": -0.9, "r²SCAN-D4": -2.0, "LC-ωPBE-D3(BJ)": -1.8}, "agreement": "The 4 methods agree in sign, and span 3.0, or 77% of ωB97M-V's value. They share the structures and the model of the water, whose errors aren't in that spread.", "in_another_continuum": {"ωB97M-V in C-PCM": -4.3}}], "free_energy's_parts_kJ_per_mol": {"ωB97M-V energy in a vacuum": 1072.1, "ωB97M-V SMD solvation": 107.2, "the protons' cited hydration": -1112.5, "B3LYP-D4 nuclear motion, with spin and symmetry": -88.8, "total with no outer waters": -22.0, "ωB97M-V change to the model with outer waters": 32.3, "total with 12 outer waters": 10.3}, "species": [{"species": "[Cr(C₄H₄O₆)(H₂O)₄]⁺", "spin": "quartet", "spins_tried": ["quartet"], "ωB97M-V_⟨S²⟩": 3.767, "coordination_number": 6, "shape": "octahedral", "opposite_each_other": ["H₂O and H₂O", "H₂O and alcohol O of C₄H₄O₆", "H₂O and carboxyl O of C₄H₄O₆"], "bonds_to_the_centre": [{"donor": "alcohol O of C₄H₄O₆", "B3LYP-D4_lengths_Å": [1.871], "ωB97M-V_bond_orders": [0.64]}, {"donor": "carboxyl O of C₄H₄O₆", "B3LYP-D4_lengths_Å": [1.938], "ωB97M-V_bond_orders": [0.46]}, {"donor": "H₂O", "B3LYP-D4_lengths_Å": [2.016, 2.039, 2.059, 2.073], "ωB97M-V_bond_orders": [0.35, 0.31, 0.28, 0.26]}], "ωB97M-V_charges_e": {"Cr": 1.53, "C₄H₄O₆": -1.19, "H₂O, on average": 0.17}, "ωB97M-V_spin_on_the_centre": 2.91, "the_ligands'_movable_protons_are_on": {"alcohol O": 1, "carboxyl O": 1}, "most_positive_proton": {"on": "O", "ωB97M-V_charge_e": 0.445, "B3LYP-D4_bond_length_Å": 0.972}, "ωB97M-V_levels_eV": {"highest filled": -9.922, "lowest empty": 0.412}, "ωB97M-V_dipole_D": 19.16, "ωB97M-V_SMD_solvation_energy_kJ_per_mol": -414.3, "B3LYP-D4_zero_point_energy_kJ_per_mol": 510.8, "symmetry_number": 1, "searched": {"relaxations by the learned potential": 528, "constitutions ranked by DFT": 64, "forms that DFT began to relax": 12}, "other_forms": [{"form": "[Cr(C₄H₄O₆)(H₂O)₄]⁺", "spin": "quartet", "shape": "octahedral", "donors": {"carboxyl O of C₄H₄O₆": 1, "alcohol O of C₄H₄O₆": 1, "H₂O": 4}, "the_ligands'_movable_protons_are_on": {"alcohol O": 1, "carboxyl O": 1}, "free_energy_above_it_with_no_outer_waters_kJ_per_mol": {"ωB97M-V": 0.1, "PBE0-D3(BJ)": 2.6, "r²SCAN-D4": 3.2, "LC-ωPBE-D3(BJ)": -0.4}}, {"form": "[Cr(C₄H₄O₆)(H₂O)₃]⁺", "spin": "quartet", "shape": "octahedral", "donors": {"carboxyl O of C₄H₄O₆": 2, "alcohol OH of C₄H₄O₆": 1, "H₂O": 3}, "the_ligands'_movable_protons_are_on": {"alcohol O, bound to the centre": 1, "alcohol O": 1}, "free_energy_above_it_with_no_outer_waters_kJ_per_mol": {"ωB97M-V": 2.8, "PBE0-D3(BJ)": 5.4, "r²SCAN-D4": 9.1, "LC-ωPBE-D3(BJ)": -0.9}}], "B3LYP-D4_harmonic_wavenumbers_cm⁻¹": "55 64 74 98 111 115 126 148 153 164 167 184 194 212 228 232 269 277 322 331 362 376 388 396 403 430 444 455 470 481 486 510 564 586 648 661 672 692 696 712 757 759 826 882 916 966 1054 1111 1174 1203 1264 1279 1305 1333 1359 1408 1434 1578 1580 1587 1589 1667 1741 3006 3049 3257 3369 3640 3724 3728 3730 3770 3801 3801 3805", "B3LYP-D4_atoms_Å": "Cr 0.000 0.000 0.000; O -1.691 -0.546 0.775; C -2.336 -1.653 0.630; O -3.394 -1.910 1.210; C -1.749 -2.695 -0.330; O -2.401 -3.942 -0.169; C -0.218 -2.879 -0.158; O 0.483 -1.738 -0.496; C 0.135 -3.410 1.243; O -0.495 -4.508 1.626; O 0.967 -2.891 1.974; H -1.897 -2.309 -1.353; H 0.063 -3.701 -0.845; O -0.494 1.955 0.485; O -0.876 0.324 -1.812; O 0.978 -0.223 1.748; O 1.748 0.773 -0.766; H -3.222 -3.766 0.332; H -1.236 -4.705 0.997; H -1.166 2.078 1.176; H 0.237 2.560 0.699; H -0.555 -0.229 -2.545; H -0.886 1.241 -2.137; H 0.556 0.164 2.534; H 1.095 -1.196 1.927; H 2.560 0.527 -0.290; H 1.919 0.585 -1.705", "its_clusters_with_outer_waters": [{"hydrogen_bonds_given_to_the_outer_waters": 7, "hydrogen_bonds_taken_from_them": 4, "ωB97M-V_charge_on_them_e": 0.42, "B3LYP-D4_bonds_to_the_centre_Å": {"alcohol O of C₄H₄O₆": [1.918], "carboxyl O of C₄H₄O₆": [1.961], "H₂O": [2.001, 2.016, 2.019, 2.053]}, "ωB97M-V_chemical_potential_less_that_with_no_outer_waters_kJ_per_mol": -54.4}], "the_first_cluster's_B3LYP-D4_atoms_Å": "Cr 0.000 0.000 0.000; O -1.939 -0.187 0.223; C -2.727 -1.108 -0.183; O -3.945 -1.122 0.057; C -2.121 -2.260 -0.986; O -3.052 -3.317 -1.135; C -0.821 -2.796 -0.320; O 0.206 -1.873 -0.356; C -1.119 -3.317 1.097; O -2.079 -4.224 1.191; O -0.527 -2.948 2.100; H -1.822 -1.862 -1.971; H -0.538 -3.694 -0.903; O -0.301 1.978 0.458; O -0.254 0.394 -1.961; O 0.389 -0.419 1.918; O 1.983 0.315 -0.212; H -3.931 -2.954 -0.912; H -2.564 -4.288 0.329; H -1.018 2.155 1.128; H 0.494 2.536 0.694; H 0.501 0.134 -2.570; H -0.506 1.331 -2.167; H 0.003 0.138 2.652; H 0.146 -1.360 2.096; H 2.431 0.583 0.639; H 2.186 1.050 -0.855; O 3.169 1.293 1.981; H 4.153 1.252 2.046; H 2.811 1.158 2.894; O -2.423 -1.178 3.979; H -3.067 -0.712 3.397; H -1.961 -1.805 3.398; O -2.238 2.382 2.274; H -2.632 3.262 2.374; H -2.990 1.737 2.261; O 2.083 1.102 4.490; H 1.107 1.030 4.383; H 2.339 0.309 4.985; O -0.645 0.917 3.971; H -1.182 1.593 3.498; H -1.277 0.175 4.143; O 1.729 -0.395 -3.520; H 2.001 -1.207 -3.016; H 2.472 0.221 -3.432; O 2.159 -2.604 -2.008; H 2.996 -2.609 -1.521; H 1.467 -2.346 -1.337; O -1.066 2.960 -2.059; H -0.844 2.902 -1.106; H -0.482 3.647 -2.417; O 2.454 2.505 -1.695; H 1.683 2.657 -2.264; H 2.284 3.048 -0.893; O 1.911 3.391 0.878; H 2.472 2.737 1.374; H 1.917 4.214 1.389; O 5.914 1.180 2.143; H 6.282 0.399 1.699; H 6.343 1.932 1.704; O -4.108 0.380 2.365; H -5.015 0.538 2.668; H -4.186 -0.097 1.504"}, {"species": "[Cr(C₄H₃O₆)(H₂O)₃]", "spin": "quartet", "spins_tried": ["quartet"], "ωB97M-V_⟨S²⟩": 3.77, "coordination_number": 6, "shape": "octahedral", "opposite_each_other": ["H₂O and alcohol O of C₄H₃O₆", "H₂O and carboxyl O of C₄H₃O₆", "H₂O and carboxyl O of C₄H₃O₆"], "bonds_to_the_centre": [{"donor": "alcohol O of C₄H₃O₆", "B3LYP-D4_lengths_Å": [1.877], "ωB97M-V_bond_orders": [0.63]}, {"donor": "carboxyl O of C₄H₃O₆", "B3LYP-D4_lengths_Å": [1.955, 1.959], "ωB97M-V_bond_orders": [0.43, 0.45]}, {"donor": "H₂O", "B3LYP-D4_lengths_Å": [2.06, 2.063, 2.09], "ωB97M-V_bond_orders": [0.28, 0.28, 0.24]}], "ωB97M-V_charges_e": {"Cr": 1.49, "C₄H₃O₆": -1.98, "H₂O, on average": 0.16}, "ωB97M-V_spin_on_the_centre": 2.92, "the_ligands'_movable_protons_are_on": {"alcohol O": 1}, "most_positive_proton": {"on": "O", "ωB97M-V_charge_e": 0.444, "B3LYP-D4_bond_length_Å": 0.973}, "ωB97M-V_levels_eV": {"highest filled": -9.313, "lowest empty": 0.547}, "ωB97M-V_dipole_D": 23.29, "ωB97M-V_SMD_solvation_energy_kJ_per_mol": -276.3, "B3LYP-D4_zero_point_energy_kJ_per_mol": 409.5, "symmetry_number": 1, "searched": {"relaxations by the learned potential": 264, "constitutions ranked by DFT": 32, "forms that DFT began to relax": 9}, "other_forms": [{"form": "[Cr(C₄H₄O₆)(OH)(H₂O)₃]", "spin": "quartet", "shape": "octahedral", "donors": {"carboxyl O of C₄H₄O₆": 1, "alcohol O of C₄H₄O₆": 1, "H₂O": 3, "OH": 1}, "the_ligands'_movable_protons_are_on": {"alcohol O": 1, "carboxyl O": 1}, "free_energy_above_it_with_no_outer_waters_kJ_per_mol": {"ωB97M-V": 36.9, "PBE0-D3(BJ)": 35.1, "r²SCAN-D4": 34.5, "LC-ωPBE-D3(BJ)": 39.2}}], "B3LYP-D4_harmonic_wavenumbers_cm⁻¹": "52i 62 70 87 107 120 124 139 154 161 170 178 248 266 279 306 335 344 353 378 395 405 419 438 458 467 478 516 577 591 637 639 669 682 754 773 865 880 970 1042 1096 1125 1190 1289 1300 1311 1319 1376 1425 1576 1581 1589 1648 1682 2998 3064 3690 3728 3732 3735 3802 3807 3809", "B3LYP-D4_atoms_Å": "Cr 0.000 0.000 0.000; O 1.562 0.816 -0.855; C 2.158 0.005 -1.682; O 3.175 0.290 -2.314; C 1.465 -1.368 -1.763; O 0.110 -1.201 -1.438; C 2.099 -2.372 -0.770; O 3.393 -2.750 -1.185; C 2.118 -1.889 0.691; O 1.172 -1.112 1.101; O 3.020 -2.302 1.427; H 1.585 -1.778 -2.779; H 1.418 -3.246 -0.772; O -0.049 1.483 1.472; O -1.292 1.217 -1.051; O -1.632 -0.863 0.915; H -1.481 -1.757 1.269; H -1.752 0.803 -1.801; H 0.809 1.884 1.691; H 3.897 -2.958 -0.378; H -0.450 1.230 2.321; H -2.447 -0.915 0.387; H -1.969 1.696 -0.543", "its_clusters_with_outer_waters": [{"hydrogen_bonds_given_to_the_outer_waters": 6, "hydrogen_bonds_taken_from_them": 6, "ωB97M-V_charge_on_them_e": 0.18, "B3LYP-D4_bonds_to_the_centre_Å": {"alcohol O of C₄H₃O₆": [1.91], "carboxyl O of C₄H₃O₆": [1.969, 1.975], "H₂O": [2.008, 2.027, 2.066]}, "ωB97M-V_chemical_potential_less_that_with_no_outer_waters_kJ_per_mol": -38.1}], "the_first_cluster's_B3LYP-D4_atoms_Å": "Cr 0.000 0.000 0.000; O 1.180 1.122 -1.116; C 1.944 0.432 -1.887; O 2.869 0.933 -2.548; C 1.619 -1.074 -1.890; O 0.304 -1.234 -1.426; C 2.553 -1.888 -0.964; O 3.864 -1.979 -1.482; C 2.571 -1.390 0.489; O 1.585 -0.706 0.930; O 3.536 -1.713 1.205; H 1.734 -1.465 -2.914; H 2.088 -2.891 -0.914; O -0.084 1.487 1.431; O -1.668 0.724 -0.895; O -1.144 -1.121 1.211; H -0.712 -1.886 1.684; H -2.233 0.041 -1.360; H 0.556 2.238 1.256; H 4.458 -2.209 -0.746; H 0.147 1.121 2.335; H -2.053 -1.418 0.938; H -2.250 1.226 -0.269; O 4.388 -0.849 -4.069; H 4.406 -1.492 -3.337; H 3.853 -0.129 -3.666; O 1.636 3.483 1.018; H 1.181 4.328 0.881; H 2.255 3.396 0.250; O -3.132 -1.187 -2.033; H -3.715 -1.031 -2.813; H -2.530 -1.946 -2.251; O 0.549 0.479 3.824; H 1.123 -0.320 3.764; H -0.251 0.178 4.283; O 0.017 -3.168 2.474; H 0.800 -2.760 2.920; H -0.534 -3.508 3.196; O -1.807 -4.325 0.322; H -1.071 -4.054 0.899; H -2.494 -3.642 0.474; O 2.140 -1.812 3.616; H 2.637 -2.164 4.370; H 2.782 -1.739 2.870; O -1.289 -3.182 -2.237; H -0.620 -2.495 -1.965; H -1.453 -3.680 -1.407; O -4.743 -0.722 -4.219; H -4.937 0.221 -4.338; H -5.615 -1.141 -4.146; O -2.756 2.214 1.076; H -1.851 2.082 1.436; H -3.341 1.741 1.688; O -3.522 -2.080 0.467; H -3.601 -1.730 -0.457; H -4.329 -1.822 0.937; O 3.483 3.246 -1.040; H 3.521 4.034 -1.604; H 3.273 2.504 -1.652"}], "run_times": ["a search by a learned potential (OrbMol-v2, with a cheap continuum), with single points and forces by B3LYP-D4 in C-PCM water in PySCF, 3 runs (29 to 30 atoms): 1,267 to 1,321 s each on 16 vCPUs (AMD EPYC).", "relaxation of the likeliest forms by B3LYP-D4 in C-PCM water, in PySCF, 3 runs (26 to 30 atoms): 774 to 1,790 s each on 16 vCPUs (AMD EPYC, Intel Xeon).", "a search by a learned potential (OrbMol-v2, with a cheap continuum), with single points by B3LYP-D4 in C-PCM water in PySCF (3 atoms): 18 s on 8 vCPUs (AMD EPYC).", "relaxation of the likeliest forms by B3LYP-D4 in C-PCM water, in PySCF (3 atoms): 17 s on 4 vCPUs (AMD EPYC).", "vibrations by B3LYP-D4 in C-PCM water, in PySCF (3 atoms): 5 s on 4 vCPUs (AMD EPYC).", "def2-TZVPD single points in PySCF, in four functionals in SMD water, and in ωB97M-V also in C-PCM and a vacuum (3 atoms): 11 s on 4 vCPUs (AMD EPYC).", "def2-TZVPD single points in PySCF, in four functionals in SMD water, and in ωB97M-V also in C-PCM and a vacuum, 11 runs (23 to 30 atoms): 766 to 1,960 s each on 8 vCPUs (AMD EPYC, Intel Xeon).", "vibrations by B3LYP-D4 in C-PCM water, in PySCF, 3 runs (26 to 27 atoms): 896 to 1,028 s each on 32 vCPUs (AMD EPYC).", "vibrations by B3LYP-D4 in C-PCM water, in PySCF, 2 runs (23 to 24 atoms): 1,434 to 1,857 s each on 16 vCPUs (AMD EPYC, Intel Xeon).", "a search of outer waters by a learned potential (OrbMol-v2, with a cheap continuum), 3 runs (59 to 63 atoms): 864 to 1,023 s each on 32 vCPUs (Intel Xeon).", "relaxation with outer waters by B3LYP-D4 in C-PCM water, in PySCF, 3 runs (59 to 63 atoms): 1,263 to 1,500 s each on 32 vCPUs (AMD EPYC, Intel Xeon).", "def2-TZVPD single points in PySCF, in three functionals in SMD water, 3 runs (59 to 63 atoms): 1,348 to 2,038 s each on 32 vCPUs (AMD EPYC).", "vibrations with outer waters by B3LYP-D4 in C-PCM water, in PySCF, 11 runs (59 to 63 atoms): 1,949 to 3,588 s each on 32 vCPUs (AMD EPYC, Intel Xeon)."]}